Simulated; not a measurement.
{"formula": "CoPO4", "space_group": "P2_1", "property": "refractive index and optical absorption", "method": {"name": "r²SCAN+U by independent particles, moved to HSE06's gap, without excitons, local fields, phonons or spin–orbit coupling", "program": "dft", "known_error": "We have no test on magnets, and in our tests on 54 other crystals with direct gaps over 1.2 eV, it missed the refractive index measured below the gap by 3% on average."}, "notes": ["In a magnet one shift for all transitions is crude, and those within an ion's own shell, which colour many such crystals, are missing.", "The onsets share the error of HSE06's gap. In our tests on 44 magnetic insulators of 3d metals, HSE06 missed the measured gap, mostly an edge of absorption, by 0.7 eV on average, and was usually too wide.", "The remaining notes are on the crystal's structure and ground state.", "In our tests on oxides, the gap in r²SCAN with a U missed measured ones by 0.5 eV on average, and was about as often too wide as too narrow.", "r²SCAN+U can choose the wrong magnetic order, or give one to a crystal that really has none."], "caution": "The crystal's structure or ground state is in some doubt; see the notes after the results.", "structure": {"cell": {"a": 4.868, "b": 8.337, "c": 5.177, "beta": 119.09}, "sites": [["Co", "2a", 0.033, 0, 0.3079], ["P", "2a", 0.2954, 0.633, 0.3309], ["O", "2a", 0.0947, 0.5258, 0.4165], ["O", "2a", 0.1587, 0.8022, 0.2558], ["O", "2a", 0.2962, 0.5572, 1.061], ["O", "2a", 0.3657, 0.1431, 0.4138]], "relaxed_in": "r²SCAN+U (U = 2.3 eV on Co)", "starting_structure": "a calculated one from the Open Quantum Materials Database"}, "values": {"refractive_index_at_long_wavelengths": 1.76, "electronic_permittivity": 3.1, "refractive_index_at_589_nm": 1.87, "refractive_index_at_589_nm_by_polarisation": {"at 59° from c": 1.82, "along b": 1.87, "at 30° from a": 1.91}, "birefringence_at_long_wavelengths": 0.06, "birefringence_at_589_nm": 0.091, "abbe_number": 7.0, "onset_of_direct_absorption_at_1_per_μm_eV": 3.03, "onset_above_band_gap_eV": 0.03, "onset_of_direct_absorption_at_10_per_μm_eV": 3.08, "direct_absorption_at_589_nm_per_μm": 0, "efficiency_of_an_ideal_solar_cell_0.5_μm_thick_by_direct_absorption_percent": 4.2}, "ground_state": {"method": "r²SCAN+U", "program": "dft", "energy_above_hull_meV_per_atom": 76, "magnetic_order": "antiferromagnetic"}, "notes_on_the_results": {"notes": ["Every transition is moved up by 1.42 eV, which makes the least direct gap 3.03 eV, as in HSE06. The band gap in HSE06 is 3.00 eV, and without phonons nothing is absorbed between the two.", "The transition across r²SCAN+U's least direct gap is weak: its Kane energy 2|p|²/m is 0.10 eV, as a mean over polarisations. No transition at that point up to 3.0 eV higher has a mean Kane energy of 1 eV. But absorption is strong just above that gap, so the transition across the least direct gap doesn't describe the edge.", "The polarisations' onsets lie close together: their spread, from where one reaches 1 per μm to where all do, is 0.03 eV.", "Up to 10 eV, the mean ε₂, smoothed by 0.1 eV, has peaks of 3.0 at 3.3 eV, 2.1 at 4.6 eV and 2.1 at 5.3 eV.", "Sunlight (AM1.5G) offers 1.9 mA/cm² above the band gap of 3.00 eV, of which a film 500 nm thick on a mirror, with no reflection at its front, absorbs 1.7. With only the radiative loss of a perfect absorber with that gap, a film's efficiency would be 4.2%.", "The remaining notes are on the crystal's structure and ground state.", "The crystal's relaxation moved far from the starting structure.", "Another structure of this formula, one from the Materials Project in space group Cmcm, lies 61 meV per atom below the crystal.", "Another structure of this formula, one from the Materials Project in space group Pnma, lies 54 meV per atom below the crystal."]}, "run_times": {"this_property": ["HSE06 single point with band energies (24 atoms, 24 k-points, bands at 6 k-points, spin-polarised): 1.8 min on 16 vCPUs (Intel Xeon).", "r²SCAN+U single point with independent-particle optics (24 atoms, 128 k-points, 189 bands, k·p interpolation between the k-points, spin-polarised): 3.1 min on 16 vCPUs (Intel Xeon).", "r²SCAN+U single point with independent-particle optics (24 atoms, 128 k-points, 1 k-point for the optics, 56 empty bands, spin-polarised): 2.6 min on 16 vCPUs (Intel Xeon).", "Together these used 2.0 vCPU-hours."]}}